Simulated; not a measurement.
{"series": "Ions by the loss of SiH3 from GaMeₙ(SiH3), in the gas", "what_changes": "the number of Me ligands, n", "about": "These values are gathered from the members' own records, and the series may have further members that aren't given here. A pair of members is compared in the methods that have both. The methods disagree on it if two put it in opposite orders, each by more than any stated margin, and it's otherwise too close to tell if one is within that margin. Signs are counted likewise. A percentage is null where the mean size is within the margin. Agreement between methods doesn't show that they're right.", "quantities": [{"quantity": "the threshold at 0 K of dissociative attachment, with the electron on what is lost, in eV", "methods_and_checks": ["A threshold is the least energy that an electron has to bring for the parts at rest, with no barrier or resonance calculated, and a negative one means that the step gives out energy. Single points in PySCF, in a triple-zeta basis with diffuse functions (quadruple zeta for CCSD(T)), on ωB97X-D3(BJ) structures, with a shared spin–orbit shift and, unless the value is vertical, zero-point energy. A member may never have been made. Each ion has the lowest form that any start reached. Other isomers weren't searched for, and may lie lower. Thresholds of attachment aren't checked against measurements."], "members": [{"member": "e⁻ + Ga(SiH3) → Ga + SiH3⁻", "ωB97M-V": 0.82, "PBE0-D3(BJ)": 0.92, "r²SCAN-D4": 0.86, "B2GP-PLYP-D3(BJ)": 1.02, "CCSD(T)": 0.87}, {"member": "e⁻ + GaMe2(SiH3) → GaMe2 + SiH3⁻", "ωB97M-V": 1.52, "PBE0-D3(BJ)": 1.57, "r²SCAN-D4": 1.51, "B2GP-PLYP-D3(BJ)": 1.7, "CCSD(T)": 1.6}], "agreement": {"margin": 0.05, "all methods": {"on_each_member's_sign": {"agree": 2, "disagree": 0}, "on_each_pair's_order": {"agree": 1, "disagree": 0}}, "PBE0-D3(BJ) against ωB97M-V": {"on_each_member's_sign": {"agree": 2, "disagree": 0}, "on_each_pair's_order": {"agree": 1, "disagree": 0}, "mean_difference": 0.075, "mean_absolute_difference_as_percent_of_the_mean_size": 6.4, "mean_absolute_difference_in_changes_between_members_as_percent_of_their_mean_size": 7.1}, "r²SCAN-D4 against ωB97M-V": {"on_each_member's_sign": {"agree": 2, "disagree": 0}, "on_each_pair's_order": {"agree": 1, "disagree": 0}, "mean_difference": 0.015, "mean_absolute_difference_as_percent_of_the_mean_size": 2.1, "mean_absolute_difference_in_changes_between_members_as_percent_of_their_mean_size": 7.1}, "B2GP-PLYP-D3(BJ) against ωB97M-V": {"on_each_member's_sign": {"agree": 2, "disagree": 0}, "on_each_pair's_order": {"agree": 1, "disagree": 0}, "mean_difference": 0.19, "mean_absolute_difference_as_percent_of_the_mean_size": 16.2, "mean_absolute_difference_in_changes_between_members_as_percent_of_their_mean_size": 2.9}, "CCSD(T) against ωB97M-V": {"on_each_member's_sign": {"agree": 2, "disagree": 0}, "on_each_pair's_order": {"agree": 1, "disagree": 0}, "mean_difference": 0.065, "mean_absolute_difference_as_percent_of_the_mean_size": 5.6, "mean_absolute_difference_in_changes_between_members_as_percent_of_their_mean_size": 4.3}}}, {"quantity": "the threshold at 0 K of dissociative ionisation, in eV", "methods_and_checks": ["A threshold is the least energy that an electron has to bring for the parts at rest, with no barrier or resonance calculated, and a negative one means that the step gives out energy. Single points in PySCF, in a triple-zeta basis with diffuse functions (quadruple zeta for CCSD(T)), on ωB97X-D3(BJ) structures, with a shared spin–orbit shift and, unless the value is vertical, zero-point energy. A member may never have been made. Each ion has the lowest form that any start reached. Other isomers weren't searched for, and may lie lower. The check that follows covers only the members that are marked as within it. On 16 measured thresholds of dissociative ionisation (of halomethanes, three hydrides and three carbonyls), ωB97M-V is off by a mean of 0.25 eV (2.1%), which passes the limit of 3% that was set beforehand, as do its trends."], "members": [{"member": "e⁻ + Ga(SiH3) → Ga⁺ + SiH3 + 2 e⁻", "ωB97M-V": 8.18, "PBE0-D3(BJ)": 8.27, "r²SCAN-D4": 8.3, "B2GP-PLYP-D3(BJ)": 8.21, "CCSD(T)": 8.22}, {"member": "e⁻ + GaMe2(SiH3) → GaMe2⁺ + SiH3 + 2 e⁻", "ωB97M-V": 8.85, "PBE0-D3(BJ)": 8.79, "r²SCAN-D4": 8.78, "B2GP-PLYP-D3(BJ)": 8.81, "CCSD(T)": 8.93}], "agreement": {"margin": 0.05, "all methods": {"on_each_member's_sign": {"agree": 2, "disagree": 0}, "on_each_pair's_order": {"agree": 1, "disagree": 0}}, "PBE0-D3(BJ) against ωB97M-V": {"on_each_member's_sign": {"agree": 2, "disagree": 0}, "on_each_pair's_order": {"agree": 1, "disagree": 0}, "mean_difference": 0.015, "mean_absolute_difference_as_percent_of_the_mean_size": 0.9, "mean_absolute_difference_in_changes_between_members_as_percent_of_their_mean_size": 22.4}, "r²SCAN-D4 against ωB97M-V": {"on_each_member's_sign": {"agree": 2, "disagree": 0}, "on_each_pair's_order": {"agree": 1, "disagree": 0}, "mean_difference": 0.025, "mean_absolute_difference_as_percent_of_the_mean_size": 1.1, "mean_absolute_difference_in_changes_between_members_as_percent_of_their_mean_size": 28.4}, "B2GP-PLYP-D3(BJ) against ωB97M-V": {"on_each_member's_sign": {"agree": 2, "disagree": 0}, "on_each_pair's_order": {"agree": 1, "disagree": 0}, "mean_difference": -0.005, "mean_absolute_difference_as_percent_of_the_mean_size": 0.4, "mean_absolute_difference_in_changes_between_members_as_percent_of_their_mean_size": 10.4}, "CCSD(T) against ωB97M-V": {"on_each_member's_sign": {"agree": 2, "disagree": 0}, "on_each_pair's_order": {"agree": 1, "disagree": 0}, "mean_difference": 0.06, "mean_absolute_difference_as_percent_of_the_mean_size": 0.7, "mean_absolute_difference_in_changes_between_members_as_percent_of_their_mean_size": 6.0}}}, {"quantity": "the threshold at 0 K of dissociative attachment, with the electron on what remains, in eV", "methods_and_checks": ["A threshold is the least energy that an electron has to bring for the parts at rest, with no barrier or resonance calculated, and a negative one means that the step gives out energy. Single points in PySCF, in a triple-zeta basis with diffuse functions (quadruple zeta for CCSD(T)), on ωB97X-D3(BJ) structures, with a shared spin–orbit shift and, unless the value is vertical, zero-point energy. A member may never have been made. Each ion has the lowest form that any start reached. Other isomers weren't searched for, and may lie lower. Thresholds of attachment aren't checked against measurements."], "members": [{"member": "e⁻ + Ga(SiH3) → Ga⁻ + SiH3", "note": "One determinant may give only part of the spin–orbit lowering of the free Ga⁻, so thresholds that produce it may be too high.", "ωB97M-V": 2.09, "PBE0-D3(BJ)": 1.91, "r²SCAN-D4": 1.71, "B2GP-PLYP-D3(BJ)": 2.09, "CCSD(T)": 1.99}, {"member": "e⁻ + GaMe2(SiH3) → GaMe2⁻ + SiH3", "ωB97M-V": 1.99, "PBE0-D3(BJ)": 2.0, "r²SCAN-D4": 1.89, "B2GP-PLYP-D3(BJ)": 2.01, "CCSD(T)": 1.93}], "agreement": {"margin": 0.05, "all methods": {"on_each_member's_sign": {"agree": 2, "disagree": 0}, "on_each_pair's_order": {"agree": 0, "disagree": 1}}, "PBE0-D3(BJ) against ωB97M-V": {"on_each_member's_sign": {"agree": 2, "disagree": 0}, "on_each_pair's_order": {"agree": 0, "disagree": 1}, "mean_difference": -0.085, "mean_absolute_difference_as_percent_of_the_mean_size": 4.7, "mean_absolute_difference_in_changes_between_members_as_percent_of_their_mean_size": 190.0}, "r²SCAN-D4 against ωB97M-V": {"on_each_member's_sign": {"agree": 2, "disagree": 0}, "on_each_pair's_order": {"agree": 0, "disagree": 1}, "mean_difference": -0.24, "mean_absolute_difference_as_percent_of_the_mean_size": 11.8, "mean_absolute_difference_in_changes_between_members_as_percent_of_their_mean_size": 280.0}, "B2GP-PLYP-D3(BJ) against ωB97M-V": {"on_each_member's_sign": {"agree": 2, "disagree": 0}, "on_each_pair's_order": {"agree": 1, "disagree": 0}, "mean_difference": 0.01, "mean_absolute_difference_as_percent_of_the_mean_size": 0.5, "mean_absolute_difference_in_changes_between_members_as_percent_of_their_mean_size": 20.0}, "CCSD(T) against ωB97M-V": {"on_each_member's_sign": {"agree": 2, "disagree": 0}, "on_each_pair's_order": {"agree": 1, "disagree": 0}, "mean_difference": -0.08, "mean_absolute_difference_as_percent_of_the_mean_size": 3.9, "mean_absolute_difference_in_changes_between_members_as_percent_of_their_mean_size": 40.0}}}]}